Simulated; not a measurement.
{"formula": "Zn2Ge2As3P", "space_group": "C2", "property": "Seebeck coefficient against doping and temperature", "of": {"carriers": "holes"}, "method": {"name": "Boltzmann equation at a constant relaxation time, on HSE06's bands with spin–orbit coupling, as our own script fitted them to its levels and r²SCAN's", "program": "The DFT code and BoltzTraP2 26.3.1", "known_error": "In our tests on 16 doped crystals with gaps under 1 eV in r²SCAN, it missed 66 measured coefficients by 20 μV/K in the median, and nine in ten by under 70."}, "notes": ["BoltzTraP2 interpolated the bands from 613 k-points that symmetry leaves distinct, and misses further points near the edges by about 2 meV.", "Each mass is that of one parabolic band with as many holes and the same conductivity or Seebeck coefficient.", "The values without an axis are for grains of all orientations side by side. In so low a symmetry the axes are the conductivity's principal ones, which are found anew at each doping and temperature.", "While one sign of carrier conducts, the coefficient depends on how the relaxation time changes with energy, and not on its length. The second set of values has scattering in proportion to the density of states, which in doped crystals missed measurements by more, nearly always falling short, and sometimes had the wrong sign.", "Doping only moves the Fermi level in the static crystal's bands, which is crude at 10²¹ per cm³. Phonon drag and polarons are left out, and whether the crystal can be so doped or so heated isn't calculated."], "caution": "Some of these results are doubtful; see the notes after them.", "values": {"net_doping_per_cm3": [1e+18, 1e+19, 1e+20, 1e+21], "seebeck_coefficient_microvolt_per_K": {"300 K": [410, 235, 104, 38], "600 K": [550, 356, 185, 74], "900 K": [626, 430, 245, 105]}, "seebeck_coefficient_with_scattering_by_density_of_states_microvolt_per_K": {"300 K": [282, 124, 51, 17], "600 K": [429, 242, 102, 33], "900 K": [512, 319, 151, 48]}, "seebeck_coefficient_by_axis_microvolt_per_K": {"best conducting": {"300 K": [392, 223, 104, 38], "600 K": [544, 351, 183, 72], "900 K": [623, 426, 242, 103]}, "second": {"300 K": [425, 243, 104, 39], "600 K": [554, 359, 186, 75], "900 K": [629, 432, 247, 106]}, "third": {"300 K": [422, 242, 105, 39], "600 K": [553, 359, 185, 74], "900 K": [628, 431, 246, 106]}}, "conductivity_over_relaxation_time_1e18_per_ohm_m_s": {"300 K": [0.075, 0.71, 6.6, 57], "600 K": [0.067, 0.66, 6.3, 56], "900 K": [0.063, 0.62, 6.1, 55]}, "conductivity_over_relaxation_time_by_axis_1e18_per_ohm_m_s": {"best conducting": {"300 K": [0.094, 0.84, 7.4, 62], "600 K": [0.076, 0.75, 7.1, 61], "900 K": [0.07, 0.7, 6.8, 60]}, "second": {"300 K": [0.067, 0.66, 6.3, 56], "600 K": [0.063, 0.63, 6.1, 55], "900 K": [0.06, 0.6, 5.9, 54]}, "third": {"300 K": [0.064, 0.63, 6.0, 52], "600 K": [0.06, 0.6, 5.8, 52], "900 K": [0.057, 0.57, 5.6, 51]}}, "undoped_seebeck_coefficient_microvolt_per_K": {"900 K": -315}, "undoped_seebeck_coefficient_with_scattering_by_density_of_states_microvolt_per_K": {"900 K": -546}, "undoped_seebeck_coefficient_by_axis_microvolt_per_K": {"best conducting": {"900 K": -368}, "second": {"900 K": -335}, "third": {"900 K": -240}}, "undoped_conductivity_over_relaxation_time_1e18_per_ohm_m_s": {"900 K": 0.0019}, "undoped_conductivity_over_relaxation_time_by_axis_1e18_per_ohm_m_s": {"best conducting": {"900 K": 0.002}, "second": {"900 K": 0.0019}, "third": {"900 K": 0.0019}}, "undoped_carriers_of_each_sign_per_cm3": {"900 K": 1e+16}, "fermi_level_below_the_valence_band_top_eV": {"300 K": [-0.04, 0.02, 0.13, 0.39], "600 K": [-0.17, -0.05, 0.1, 0.38], "900 K": [-0.32, -0.14, 0.05, 0.36]}, "conductivity_mass_in_electron_masses": {"300 K": [0.38, 0.4, 0.43, 0.5], "600 K": [0.42, 0.43, 0.44, 0.5], "900 K": [0.45, 0.45, 0.46, 0.52]}, "seebeck_mass_in_electron_masses": {"300 K": [0.52, 0.6, 0.82, 1.3], "600 K": [0.77, 0.79, 0.91, 1.3], "900 K": [0.94, 0.94, 1.0, 1.3]}, "highest_power_factor_over_relaxation_time_1e10_W_per_m_K2_s": {"300 K": 8.4, "600 K": 30, "900 K": 60}, "doping_at_that_power_factor_per_cm3": {"300 K": 8e+20, "600 K": 9e+20, "900 K": 1e+21}, "seebeck_coefficient_at_that_power_factor_microvolt_per_K": {"300 K": 42, "600 K": 79, "900 K": 105}, "with_a_coefficient_of_at_least_100_microvolt_per_K": {"highest_power_factor_over_relaxation_time_1e10_W_per_m_K2_s": {"300 K": 7.2, "600 K": 29}, "doping_at_that_power_factor_per_cm3": {"300 K": 1e+20, "600 K": 5e+20}, "seebeck_coefficient_at_that_power_factor_microvolt_per_K": {"300 K": 101, "600 K": 102}}, "gap_of_these_bands_eV": 1.3}, "structure": {"cell": {"a": 12.393, "b": 5.625, "c": 5.605, "beta": 116.63}, "sites": [["Zn", "4c", 0.1208, 0, 0.8612], ["Ge", "4c", 0.1236, 0.4862, 0.3786], ["As", "2a", 0, 0.7392, 0], ["As", "4c", 0.2499, 0.2404, 0.2488], ["P", "2b", 0, 0.2484, 0.5]], "relaxed_in": "r²SCAN", "starting_structure": "a calculated one from the Open Quantum Materials Database"}, "ground_state": {"method": "r²SCAN", "program": "dft", "energy_above_hull_meV_per_atom": 3, "magnetic_order": "none"}, "notes_on_the_results": {"notes": ["The bands are r²SCAN's, corrected by a fit to HSE06's own levels at 42 k-points. Near the edges the fit misses a point that is left out of it by about 4 meV, on average.", "The bands have a gap of 1.30 eV, against a gap of 0.85 eV in r²SCAN with spin–orbit coupling.", "Within 0.3 eV of their top, the valence bands have maxima at Γ (one valley) and at Γ (one valley, 0.06 eV lower).", "The undoped values hang on the gap, and the coefficient above all on the assumption that electrons and holes have the same relaxation time. At 900 K they hold only for a perfect crystal, since a real one's defects can outnumber so few carriers. At 300 and 600 K the gap is too wide for the sums to give them.", "The highest power factor is sought among the dopings of 10¹⁷ to 10²¹ per cm³ that give the coefficient the carriers' own sign, and leave the Fermi level within 0.5 eV of the gap. At 900 K it is still rising at one of those limits. At 300 and 600 K its coefficient is under 100 μV/K in size, so the carriers' own conduction of heat would leave a poor thermoelectric.", "The remaining notes are on the crystal's structure and ground state.", "At its size, the gap in r²SCAN is typically 20 to 40% too narrow, by our tests, and can be under half the real one."]}, "run_times": {"this_property": ["r²SCAN+SOC single point with band energies, 10 runs (8 atoms, 120 k-points): from 15 s (bands at 7 k-points) to 45 s (bands at 131 k-points) on 16 vCPUs (AMD EPYC), summing to 5.0 min.", "Gaussian-process model of a hybrid's correction to the bands, 3 runs: 2 s each on 4 vCPUs (AMD EPYC), summing to 6 s.", "HSE06+SOC single point with band energies, 2 runs (8 atoms, 24 k-points, light settings): 2.1 min (bands at 15 k-points) and 3.1 min (bands at 18 k-points) on 16 vCPUs (AMD EPYC).", "BoltzTraP2, band interpolation and Boltzmann transport (8 atoms, 14 bands, 613 irreducible k-points): 34 s on 4 vCPUs (AMD EPYC).", "BoltzTraP2, band interpolation and search for valleys (8 atoms, 14 bands, 613 irreducible k-points): 28 s on 4 vCPUs (AMD EPYC).", "Together these used 2.8 vCPU-hours."]}}